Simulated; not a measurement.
{"material": "amorphous SiO₂/largely crystalline HfO₂ with an oxide layer of 50% Be and 50% Nb", "family": "dipole layers between amorphous silica and largely crystalline hafnia", "design": {"dopant": "Nb", "codopant": "Be", "share": 50}, "added_cations_1e14_per_cm2": {"Be": 3.63, "Nb": 3.63}, "method": "Learned potentials made this structure. NEP89 quenched the two films, and PET-MAD relaxed them, and then, with every mass set to 25 u, melted the middle of the stack at 5000 K, held it at 3200 K for 4.5 ps, cooled it to 1400 K in 9 ps and then to 100 K, and relaxed it. r²SCAN at 500 eV (PAW, Γ point, dipole correction) then relaxed it for up to 12 steps, towards 0.12 eV/Å. Atoms tagged 0 stayed where the potentials put them, and those tagged 2 moved as one body. The undoped stacks' and crystalline oxides' values were calculated beforehand in the DFT code, with the same PAW files. A threshold shift is the vacuum step of a blank, which is the same stack with a layer of HfO₂, less this stack's.", "check_against_measurements": "This method missed its check: for six elements, differences between mean shifts were 0.32 V off, where 0.25 was allowed and predicting no change gives 0.44. That supports a large change's direction, and not its size. The other quantities are unchecked. No measured shift was compared for Be. No measured shift was compared for Nb.", "limits": "There is no silicon channel, gate metal or fixed charge, and the layer was put at the interface by hand. The potentials have no explicit long-range electrostatics. PET-MAD's energies favour large dipoles more than r²SCAN's do, so it probably exaggerates differences between layers. The slab's free faces can set its gap. The melt's height is fixed by an assumed volume for each oxide, which the added thickness mostly repeats.", "note": "This is one small glass. Its step scatters from glass to glass by 0.6 to 1.2 V, depending on the layer, so only the mean of many is a prediction. A state's shares are as the DFT code divides it among the atoms, and another division would give other shares.", "zero_of_the_shifts": "The blank only adds HfO₂ to HfO₂, which should shift nothing, yet its vacuum step lies 0.26 ± 0.05 V from that of the stack with no layer, for an unknown cause. So the zero of these shifts is unsure by about that much, and those from the blank were mostly more negative than the measured ones. This layer's mean shift is negative from the blank and positive from the stack with no layer, so the calculation doesn't show which way it moves a threshold.", "threshold_shift_of_all_cells_V": {"mean": -0.103, "standard_error": 0.074, "cells": 126, "mean_from_the_stack_with_no_layer": 0.166}, "r2SCAN": {"vacuum_step_hafnia_less_silica_eV": -2.221, "slab_gap_eV": 3.267, "highest_filled_state_shares": {"O": 0.96, "Si": 0.03, "Hf": 0.01, "Be": 0.0, "Nb": 0.0}, "lowest_empty_state_shares": {"O": 0.32, "Si": 0.01, "Hf": 0.05, "Be": 0.01, "Nb": 0.62}, "threshold_shift_V": 0.222, "largest_force_left_eV_per_angstrom": 0.079, "dopants": {"Be": {"effective_coordination_number": 3.12, "oxygen_bond_angstrom": 1.55, "share_of_its_oxygens_on_Si": 0.0, "share_of_its_oxygens_on_Hf": 0.92}, "Nb": {"effective_coordination_number": 4.93, "oxygen_bond_angstrom": 1.926, "share_of_its_oxygens_on_Si": 0.24, "share_of_its_oxygens_on_Hf": 0.59}}, "Si_O_Si_bridges": 43, "oxygens_on_one_Si": 10, "O_O_bonds": 0}, "HSE06_on_that_structure": {"vacuum_step_hafnia_less_silica_eV": -2.374, "slab_gap_eV": 4.397}, "structure_from_the_learned_potentials": {"cell_angstrom": [10.5, 10.5, 29.0], "elements": "O O O O Si O O Si O O O Si O O Si O O Si O O O O O O O O O O Si O Si O Si O O Si O Si O O O O Si O Si O O Si O O Si Si Si O O Si O O O O O Si Si O Si Si O Si Si Si O O O O O O O O O O O Hf Hf O Hf Hf O O O O O O O O O O O O O Hf O Hf O Hf O O O Hf O O O O Hf O O O O O Hf O Hf O Hf Hf Hf Hf Hf Hf Hf Hf O O O Hf Hf O O Hf O O O Hf O Hf O Be O Nb O O O Nb O O Be Nb Nb O O O O O O Be O Be", "tags": "1011110101001111001100110100100110001000100101010101011100000001010010011121111122212121112221212222221212111222111122121121111121221222222211121111111111111111111111", "positions_angstrom": [[0.732, 1.619, 10.266], [8.316, 8.392, 5.658], [5.058, 4.682, 12.301], [1.245, 0.536, 13.165], [0.274, 1.755, 13.639], [7.804, 7.635, 12.156], [6.318, 6.711, 5.479], [1.319, 2.99, 16.42], [1.421, 1.264, 5.733], [5.828, 1.104, 10.58], [6.534, 1.057, 6.158], [5.37, 5.598, 6.171], [3.732, 9.898, 10.347], [4.265, 5.04, 9.759], [7.498, 9.032, 11.421], [0.001, 2.766, 12.398], [9.181, 1.003, 5.799], [1.27, 0.757, 9.03], [6.675, 2.405, 12.808], [4.817, 3.358, 14.913], [0.269, 9.429, 5.934], [5.67, 9.144, 5.966], [8.5, 9.102, 10.136], [3.17, 7.474, 9.303], [2.613, 5.385, 7.774], [9.068, 6.091, 10.367], [7.86, 4.992, 8.335], [8.038, 2.604, 7.516], [5.517, 4.808, 10.755], [3.978, 0.631, 5.934], [2.709, 4.539, 6.39], [9.689, 3.673, 10.005], [2.572, 8.779, 10.122], [3.137, 3.019, 6.687], [5.168, 0.045, 8.231], [8.206, 8.943, 8.558], [1.38, 9.668, 9.477], [0.126, 0.5, 6.317], [1.202, 4.577, 5.798], [2.591, 0.856, 8.103], [0.86, 2.518, 14.945], [9.595, 8.329, 7.98], [6.825, 8.054, 6.241], [6.464, 3.517, 10.411], [2.78, 1.459, 6.602], [2.464, 4.148, 16.164], [8.992, 4.563, 5.996], [7.857, 6.189, 11.458], [10.44, 6.802, 6.005], [7.713, 6.852, 16.15], [10.389, 5.257, 6.478], [8.758, 10.134, 13.919], [3.793, 6.082, 8.615], [7.691, 10.076, 12.66], [8.454, 1.711, 10.949], [6.886, 2.154, 11.214], [3.939, 5.173, 5.502], [8.042, 10.459, 7.993], [7.034, 8.044, 7.87], [0.086, 0.824, 7.929], [4.993, 6.322, 7.572], [9.786, 8.22, 6.364], [7.77, 4.099, 6.986], [5.636, 5.767, 15.022], [9.235, 4.966, 9.205], [5.22, 10.295, 9.873], [6.305, 4.276, 6.327], [5.329, 0.082, 6.608], [9.939, 2.406, 10.915], [7.97, 1.132, 6.881], [10.423, 5.112, 8.113], [1.937, 8.362, 11.594], [1.234, 7.587, 14.659], [1.796, 1.742, 17.393], [5.723, 7.017, 23.466], [7.037, 8.702, 17.614], [6.967, 3.408, 18.97], [0.35, 6.489, 17.292], [4.554, 10.412, 19.886], [1.837, 0.027, 19.304], [8.485, 1.766, 21.704], [1.765, 8.763, 23.093], [4.352, 0.014, 21.994], [4.566, 8.829, 17.74], [9.599, 3.516, 21.993], [0.208, 5.055, 19.111], [5.764, 5.26, 21.51], [1.74, 3.643, 19.377], [5.829, 5.787, 17.365], [4.512, 3.5, 19.917], [8.165, 7.012, 23.519], [2.913, 0.013, 23.517], [3.236, 5.264, 21.705], [7.875, 5.097, 12.652], [0.472, 7.016, 23.465], [0.086, 3.716, 17.242], [5.723, 3.513, 23.468], [0.515, 8.762, 21.508], [2.913, 3.513, 23.521], [1.765, 5.263, 23.093], [8.164, 0.013, 23.517], [7.017, 8.762, 23.094], [8.788, 5.172, 18.233], [1.765, 1.761, 23.093], [2.092, 7.623, 18.89], [0.513, 5.264, 21.507], [9.955, 7.004, 19.782], [8.549, 7.165, 17.977], [7.062, 6.954, 19.415], [3.236, 1.765, 21.704], [8.487, 8.763, 21.704], [8.485, 5.264, 21.703], [5.749, 7.76, 16.214], [9.42, 1.51, 17.814], [9.936, 0.072, 19.941], [4.622, 1.349, 17.955], [8.164, 3.515, 23.52], [5.763, 1.755, 21.511], [0.554, 8.856, 19.423], [0.513, 1.755, 21.509], [8.446, 3.331, 17.466], [7.072, 0.15, 19.15], [7.016, 1.762, 23.095], [5.863, 8.819, 19.366], [6.413, 4.192, 13.628], [5.76, 5.256, 19.314], [5.882, 1.728, 19.468], [0.504, 1.746, 19.251], [4.35, 3.515, 21.997], [8.267, 10.391, 17.345], [2.913, 7.013, 23.518], [5.764, 8.761, 21.51], [5.505, 9.012, 14.855], [9.602, 0.014, 21.992], [7.016, 5.263, 23.095], [3.236, 8.764, 21.704], [0.473, 3.515, 23.463], [4.351, 7.015, 21.994], [5.723, 0.015, 23.466], [0.472, 0.014, 23.465], [4.884, 3.522, 17.329], [3.206, 10.413, 17.868], [3.066, 9.355, 13.982], [9.602, 7.014, 21.992], [4.11, 0.58, 15.707], [3.336, 6.796, 19.01], [9.327, 1.158, 14.033], [4.236, 4.912, 16.25], [3.541, 6.808, 16.23], [8.227, 9.886, 15.432], [7.541, 4.062, 15.812], [1.702, 7.466, 16.421], [1.848, 9.273, 16.802], [4.589, 7.077, 19.881], [4.271, 9.848, 14.722], [5.255, 1.99, 16.19], [1.424, 9.101, 13.262], [7.015, 1.586, 16.72], [9.634, 8.936, 17.909], [3.606, 5.34, 18.466], [9.99, 9.151, 13.535], [9.761, 3.393, 19.824], [6.088, 9.112, 10.601], [6.978, 5.492, 16.057], [6.477, 6.097, 10.597], [3.194, 4.014, 19.198]]}, "structure_after_r2SCAN": {"cell_angstrom": [10.5, 10.5, 29.0], "elements": "O O O O Si O O Si O O O Si O O Si O O Si O O O O O O O O O O Si O Si O Si O O Si O Si O O O O Si O Si O O Si O O Si Si Si O O Si O O O O O Si Si O Si Si O Si Si Si O O O O O O O O O O O Hf Hf O Hf Hf O O O O O O O O O O O O O Hf O Hf O Hf O O O Hf O O O O Hf O O O O O Hf O Hf O Hf Hf Hf Hf Hf Hf Hf Hf O O O Hf Hf O O Hf O O O Hf O Hf O Be O Nb O O O Nb O O Be Nb Nb O O O O O O Be O Be", "tags": "1011110101001111001100110100100110001000100101010101011100000001010010011121111122212121112221212222221212111222111122121121111121221222222211121111111111111111111111", "positions_angstrom": [[0.752, 1.653, 10.24], [8.316, 8.392, 5.658], [5.103, 4.538, 12.23], [1.113, 0.32, 12.93], [0.207, 1.538, 13.51], [7.698, 7.562, 12.135], [6.318, 6.711, 5.479], [1.331, 2.732, 16.233], [1.421, 1.264, 5.733], [5.791, 1.0, 10.588], [6.534, 1.057, 6.158], [5.37, 5.598, 6.171], [3.685, 9.859, 10.342], [4.249, 5.017, 9.744], [7.414, 8.948, 11.375], [-0.15, 2.624, 12.371], [9.181, 1.003, 5.799], [1.27, 0.757, 9.03], [6.777, 2.281, 12.696], [4.825, 3.141, 14.71], [0.269, 9.429, 5.934], [5.67, 9.144, 5.966], [8.463, 9.062, 10.143], [3.18, 7.485, 9.242], [2.613, 5.385, 7.774], [9.089, 6.109, 10.354], [7.86, 4.992, 8.335], [8.038, 2.604, 7.516], [5.525, 4.712, 10.684], [3.978, 0.631, 5.934], [2.709, 4.539, 6.39], [9.648, 3.676, 10.027], [2.534, 8.746, 10.061], [3.137, 3.019, 6.687], [5.168, 0.045, 8.231], [8.206, 8.943, 8.558], [1.35, 9.667, 9.46], [0.126, 0.5, 6.317], [1.202, 4.577, 5.798], [2.591, 0.856, 8.103], [0.928, 2.254, 14.759], [9.595, 8.329, 7.98], [6.825, 8.054, 6.241], [6.441, 3.408, 10.297], [2.78, 1.459, 6.602], [2.491, 3.873, 15.993], [8.992, 4.563, 5.996], [7.856, 6.135, 11.418], [10.44, 6.802, 6.005], [7.733, 6.605, 15.898], [10.389, 5.257, 6.478], [8.674, 9.955, 13.837], [3.793, 6.082, 8.615], [7.602, 10.008, 12.595], [8.444, 1.599, 10.764], [6.896, 2.054, 11.094], [3.939, 5.173, 5.502], [8.042, 10.459, 7.993], [7.034, 8.044, 7.87], [0.086, 0.824, 7.929], [4.993, 6.322, 7.572], [9.786, 8.22, 6.364], [7.77, 4.099, 6.986], [5.627, 5.567, 14.837], [9.235, 4.966, 9.205], [5.174, 10.224, 9.844], [6.305, 4.276, 6.327], [5.329, 0.082, 6.608], [9.895, 2.349, 10.839], [7.97, 1.132, 6.881], [10.423, 5.112, 8.113], [1.857, 8.198, 11.459], [1.13, 7.333, 14.451], [1.786, 1.476, 17.198], [5.694, 6.728, 23.191], [7.032, 8.419, 17.408], [6.977, 3.155, 18.777], [0.332, 6.194, 17.058], [4.513, 10.133, 19.6], [1.821, -0.258, 19.085], [8.457, 1.477, 21.428], [1.737, 8.474, 22.817], [4.323, -0.275, 21.718], [4.559, 8.573, 17.459], [9.57, 3.227, 21.718], [0.199, 4.801, 18.86], [5.735, 4.972, 21.235], [1.733, 3.405, 19.122], [5.83, 5.597, 17.143], [4.486, 3.204, 19.651], [8.136, 6.723, 23.243], [2.884, -0.275, 23.242], [3.208, 4.975, 21.43], [7.921, 5.014, 12.578], [0.443, 6.727, 23.189], [0.079, 3.463, 17.006], [5.694, 3.224, 23.193], [0.486, 8.473, 21.232], [2.884, 3.224, 23.245], [1.736, 4.974, 22.817], [8.135, -0.276, 23.241], [6.989, 8.474, 22.818], [8.771, 4.905, 17.996], [1.737, 1.472, 22.817], [2.069, 7.288, 18.659], [0.485, 4.975, 21.231], [9.938, 6.735, 19.53], [8.54, 6.894, 17.728], [7.059, 6.667, 19.197], [3.207, 1.476, 21.429], [8.459, 8.474, 21.428], [8.456, 4.976, 21.427], [5.767, 7.544, 15.927], [9.433, 1.253, 17.573], [9.89, -0.22, 19.653], [4.56, 1.133, 17.702], [8.135, 3.226, 23.245], [5.735, 1.467, 21.235], [0.557, 8.571, 19.149], [0.484, 1.466, 21.233], [8.448, 3.066, 17.251], [7.029, -0.13, 18.939], [6.987, 1.473, 22.819], [5.83, 8.523, 19.102], [6.499, 4.038, 13.516], [5.79, 4.973, 19.063], [5.855, 1.476, 19.191], [0.491, 1.468, 19.006], [4.322, 3.226, 21.721], [8.264, 10.132, 17.216], [2.884, 6.724, 23.243], [5.735, 8.472, 21.235], [5.423, 8.758, 14.558], [9.573, -0.274, 21.716], [6.987, 4.974, 22.819], [3.207, 8.475, 21.428], [0.444, 3.227, 23.187], [4.322, 6.727, 21.718], [5.695, -0.274, 23.191], [0.443, -0.275, 23.189], [4.983, 3.3, 17.11], [3.199, 10.151, 17.654], [2.918, 9.168, 13.876], [9.573, 6.725, 21.716], [4.108, 0.357, 15.465], [3.335, 6.502, 18.734], [9.3, 0.947, 14.042], [4.235, 4.676, 16.052], [3.5, 6.548, 16.005], [8.087, 9.641, 15.309], [7.515, 3.843, 15.612], [1.663, 7.194, 16.183], [1.801, 8.987, 16.639], [4.568, 6.806, 19.61], [4.206, 9.626, 14.485], [5.259, 1.757, 15.956], [1.302, 8.897, 13.112], [7.001, 1.364, 16.586], [9.639, 8.65, 17.643], [3.627, 5.054, 18.208], [9.877, 8.948, 13.431], [9.744, 3.112, 19.554], [6.024, 9.005, 10.529], [6.958, 5.277, 15.89], [6.499, 5.988, 10.541], [3.187, 3.747, 18.941]]}, "run_times": ["melt and quench of 2 cells with the learned potential PET-MAD, 64 runs (166 atoms): 3,505 to 8,430 s each on 4 vCPUs (AMD EPYC).", "r²SCAN relaxation, 128 runs (166 atoms): 115 to 928 s each on 16 vCPUs (AMD EPYC, Intel Xeon).", "HSE06 single point, 4 runs (166 atoms): 408 to 660 s each on 16 vCPUs (AMD EPYC, Intel Xeon)."]}